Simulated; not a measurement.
{"material": "amorphous SiO₂/largely crystalline HfO₂ with an oxide layer of 75% Ac and 25% Pm", "family": "dipole layers between amorphous silica and largely crystalline hafnia", "design": {"dopant": "Ac", "codopant": "Pm", "share": 25}, "added_cations_1e14_per_cm2": {"Ac": 5.44, "Pm": 1.81}, "method": "Learned potentials made this structure. NEP89 quenched the two films, and PET-MAD relaxed them, and then, with every mass set to 25 u, melted the middle of the stack at 5000 K, held it at 3200 K for 4.5 ps, cooled it to 1400 K in 9 ps and then to 100 K, and relaxed it. r²SCAN in our DFT code at 500 eV (PAW, Γ point, dipole correction) then relaxed it for up to 12 steps, towards 0.12 eV/Å. Atoms tagged 0 stayed where the potentials put them, and those tagged 2 moved as one body. The undoped stacks' and crystalline oxides' values were calculated beforehand in our DFT code, with the same PAW files. A threshold shift is the vacuum step of a blank, which is the same stack with a layer of HfO₂, less this stack's. The learned potential is poor for open 4f shells, so it melted La in place of Pm, and only the DFT relaxation tells the two apart. There Pm is trivalent, with its 4f electrons held in the core, so their levels are left out of the gap.", "check_against_measurements": "This method missed its check: for six elements, differences between mean shifts were 0.32 V off, where 0.25 was allowed and predicting no change gives 0.44. That supports a large change's direction, and not its size. The other quantities are unchecked. No measured shift was compared for Ac. No measured shift was compared for Pm.", "limits": "There is no silicon channel, gate metal or fixed charge, and the layer was put at the interface by hand. The potentials have no explicit long-range electrostatics. PET-MAD's energies favour large dipoles more than r²SCAN's do, so it probably exaggerates differences between layers. The slab's free faces can set its gap. The melt's height is fixed by an assumed volume for each oxide, which the added thickness mostly repeats.", "note": "This is one small glass. Its step scatters from glass to glass by 0.6 to 1.2 V, depending on the layer, so only the mean of many is a prediction. A state's shares are as our DFT code divides it among the atoms, and another division would give other shares.", "caution": "Some of these results are doubtful; see the notes after them.", "zero_of_the_shifts": "The blank only adds HfO₂ to HfO₂, which should shift nothing, yet its vacuum step lies 0.26 ± 0.05 V from that of the stack with no layer, for an unknown cause. So the zero of these shifts is unsure by about that much, and those from the blank were mostly more negative than the measured ones.", "threshold_shift_of_all_cells_V": {"mean": -0.536, "standard_error": 0.059, "cells": 127, "mean_from_the_stack_with_no_layer": -0.267}, "r2SCAN": {"vacuum_step_hafnia_less_silica_eV": -0.952, "slab_gap_eV": 4.256, "highest_filled_state_shares": {"Si": 0.0, "O": 0.92, "Hf": 0.01, "Ac": 0.06, "Pm": 0.01}, "lowest_empty_state_shares": {"Si": 0.01, "O": 0.57, "Hf": 0.25, "Ac": 0.05, "Pm": 0.12}, "threshold_shift_V": -0.42, "largest_force_left_eV_per_angstrom": 0.099, "dopants": {"Ac": {"effective_coordination_number": 5.47, "oxygen_bond_angstrom": 2.518, "share_of_its_oxygens_on_Si": 0.46, "share_of_its_oxygens_on_Hf": 0.46}, "Pm": {"effective_coordination_number": 5.14, "oxygen_bond_angstrom": 2.348, "share_of_its_oxygens_on_Si": 0.55, "share_of_its_oxygens_on_Hf": 0.45}}, "Si_O_Si_bridges": 42, "oxygens_on_one_Si": 12, "O_O_bonds": 0}, "structure_from_the_learned_potentials": {"cell_angstrom": [10.5, 10.5, 30.0], "elements": "Si Si Si O Si O Si O O O O Si Si Si Si O O Si O Si Si O O Si O Si O O Si O O Si O Si O Si Si O Si Si Si O O O O O O O O Si O O O O Si O O O O O O O O O O O O O O O O O O Hf Hf O O O O O O O O O Hf O O O O O O O O Hf O O O Hf O Hf O O Hf O Hf Hf Hf O O O Hf O O Hf Hf O O Hf O O Hf Hf O O O Hf Hf O O Hf Hf O Hf O O O O Hf Hf O O Hf O O O Ac Pm O O O O Ac O Pm O O O O Ac Ac O Ac O Ac", "tags": "10111100011101110101110110100110100001000111000001010100100100000101011121111211211122212221211122121122112222222211222211212111121121211212122111111111111111111111", "positions_angstrom": [[2.726, 6.528, 11.638], [4.583, 10.281, 6.284], [5.545, 6.066, 11.297], [9.664, 8.207, 13.307], [9.407, 9.272, 16.92], [8.18, 3.917, 10.284], [7.96, 3.932, 8.67], [3.571, 0.845, 5.526], [2.392, 4.998, 7.789], [0.224, 4.239, 10.774], [5.843, 6.796, 9.882], [4.651, 0.504, 11.233], [2.43, 1.911, 6.043], [0.521, 1.413, 13.551], [4.328, 3.193, 10.478], [0.165, 0.04, 12.58], [4.439, 0.126, 7.887], [1.535, 3.76, 11.56], [9.932, 1.533, 7.543], [9.246, 4.826, 11.146], [7.591, 0.428, 11.052], [4.278, 6.624, 12.166], [4.771, 2.489, 9.065], [9.806, 9.21, 12.066], [5.16, 4.493, 10.908], [3.667, 1.329, 8.689], [2.969, 6.393, 10.026], [2.744, 3.464, 5.615], [8.448, 7.494, 6.841], [7.443, 1.432, 12.276], [1.192, 2.568, 12.568], [3.612, 7.319, 6.572], [2.177, 5.083, 12.33], [7.721, 10.218, 6.103], [0.664, 5.128, 5.923], [2.115, 6.365, 8.62], [6.062, 6.389, 8.31], [6.695, 5.932, 12.378], [2.249, 4.91, 6.164], [8.604, 1.15, 8.396], [9.87, 1.815, 5.939], [2.718, 3.362, 10.502], [10.254, 8.635, 10.591], [8.2, 9.595, 11.799], [9.361, 3.34, 5.602], [0.924, 1.578, 5.474], [7.606, 2.42, 8.212], [9.434, 7.773, 8.119], [8.337, 8.736, 5.801], [9.915, 7.364, 9.62], [4.711, 6.505, 7.45], [4.794, 2.13, 11.644], [7.852, 10.403, 7.716], [6.084, 0.098, 10.517], [9.651, 4.77, 6.345], [9.295, 4.494, 7.918], [0.664, 6.45, 9.239], [6.132, 10.405, 5.758], [3.072, 6.178, 5.515], [9.025, 6.347, 10.542], [4.128, 8.732, 5.985], [7.008, 7.414, 7.535], [8.808, 6.131, 6.011], [6.715, 4.896, 8.3], [2.352, 7.602, 7.581], [9.751, 1.971, 14.348], [8.712, 0.802, 5.36], [1.944, 7.69, 12.354], [2.51, 1.845, 7.671], [8.726, 0.834, 9.967], [3.41, 0.588, 10.14], [8.955, 4.686, 12.712], [8.7, 1.629, 24.567], [9.092, 6.994, 20.4], [8.926, 10.213, 20.399], [4.598, 8.684, 20.993], [4.252, 3.123, 18.937], [8.67, 3.38, 22.613], [4.496, 3.525, 14.49], [2.992, 7.817, 16.199], [1.016, 8.615, 24.64], [7.63, 8.393, 20.368], [1.379, 3.867, 19.948], [10.102, 8.676, 21.005], [4.824, 5.118, 23.097], [8.704, 8.622, 24.576], [8.667, 10.369, 22.621], [6.342, 8.812, 17.461], [5.944, 3.371, 22.8], [3.454, 1.622, 24.579], [8.673, 6.88, 22.611], [4.622, 0.079, 18.949], [0.7, 6.874, 22.811], [3.095, 3.114, 20.579], [4.649, 9.939, 15.37], [9.764, 5.176, 21.007], [3.456, 8.613, 24.567], [7.414, 6.871, 24.193], [6.312, 2.334, 17.515], [10.08, 5.126, 23.098], [2.608, 6.068, 18.719], [6.328, 7.86, 14.625], [7.409, 3.375, 24.193], [3.421, 6.851, 22.619], [3.583, 6.907, 20.377], [3.261, 10.351, 20.447], [10.08, 8.621, 23.11], [3.415, 10.374, 22.622], [3.416, 3.362, 22.613], [3.454, 5.109, 24.573], [10.081, 1.623, 23.105], [1.013, 1.624, 24.635], [1.011, 5.124, 24.631], [7.412, 10.373, 24.201], [9.254, 5.944, 17.34], [5.08, 7.138, 19.095], [0.692, 3.373, 22.814], [2.165, 10.369, 24.21], [6.265, 8.619, 24.625], [0.694, 10.371, 22.827], [5.914, 1.836, 19.419], [1.451, 4.507, 18.074], [6.259, 5.122, 24.622], [0.538, 9.108, 16.751], [8.701, 5.13, 24.564], [6.008, 8.986, 19.376], [5.12, 8.027, 16.171], [8.241, 4.891, 15.962], [2.106, 1.362, 20.311], [2.164, 6.865, 24.204], [1.609, 7.758, 17.786], [10.428, 7.015, 18.833], [4.824, 1.623, 23.103], [7.047, 0.292, 19.935], [6.262, 1.628, 24.626], [9.228, 9.854, 18.445], [7.391, 3.215, 19.83], [4.832, 8.617, 23.1], [9.316, 3.426, 20.209], [5.939, 10.372, 22.816], [2.523, 3.628, 16.696], [2.164, 3.369, 24.202], [5.946, 6.868, 22.802], [4.615, 1.6, 21.035], [2.429, 8.634, 19.488], [3.086, 5.248, 15.008], [8.552, 2.257, 16.305], [4.988, 5.966, 16.286], [0.796, 5.934, 16.697], [9.892, 3.939, 18.195], [6.72, 1.843, 14.953], [6.561, 3.422, 13.133], [4.401, 10.179, 12.557], [8.266, 6.565, 14.062], [4.284, 5.078, 20.864], [8.853, 7.747, 16.516], [9.74, 1.567, 20.822], [1.762, 0.943, 14.49], [5.826, 4.999, 18.306], [6.988, 10.131, 14.145], [8.678, 10.338, 15.935], [4.37, 1.808, 16.12], [7.992, 6.0, 18.911], [2.598, 9.333, 14.004]]}, "structure_after_r2SCAN": {"cell_angstrom": [10.5, 10.5, 30.0], "elements": "Si Si Si O Si O Si O O O O Si Si Si Si O O Si O Si Si O O Si O Si O O Si O O Si O Si O Si Si O Si Si Si O O O O O O O O Si O O O O Si O O O O O O O O O O O O O O O O O O Hf Hf O O O O O O O O O Hf O O O O O O O O Hf O O O Hf O Hf O O Hf O Hf Hf Hf O O O Hf O O Hf Hf O O Hf O O Hf Hf O O O Hf Hf O O Hf Hf O Hf O O O O Hf Hf O O Hf O O O Ac Pm O O O O Ac O Pm O O O O Ac Ac O Ac O Ac", "tags": "10111100011101110101110110100110100001000111000001010100100100000101011121111211211122212221211122121122112222222211222211212111121121211212122111111111111111111111", "positions_angstrom": [[2.763, 6.529, 11.595], [4.583, 10.281, 6.284], [5.599, 6.046, 11.29], [9.675, 8.203, 13.238], [9.719, 9.113, 16.659], [8.197, 3.924, 10.279], [7.96, 3.932, 8.67], [3.571, 0.845, 5.526], [2.392, 4.998, 7.789], [0.249, 4.23, 10.663], [5.856, 6.805, 9.876], [4.671, 0.484, 11.209], [2.43, 1.911, 6.043], [0.592, 1.396, 13.426], [4.361, 3.185, 10.481], [0.188, 0.031, 12.482], [4.439, 0.126, 7.887], [1.558, 3.76, 11.462], [9.932, 1.533, 7.543], [9.296, 4.837, 11.094], [7.599, 0.377, 10.985], [4.31, 6.579, 12.153], [4.771, 2.489, 9.065], [9.838, 9.201, 11.997], [5.205, 4.482, 10.888], [3.667, 1.329, 8.689], [3.003, 6.404, 9.987], [2.744, 3.464, 5.615], [8.448, 7.494, 6.841], [7.471, 1.361, 12.215], [1.251, 2.541, 12.434], [3.612, 7.319, 6.572], [2.18, 5.082, 12.247], [7.721, 10.218, 6.103], [0.664, 5.128, 5.923], [2.115, 6.365, 8.62], [6.062, 6.389, 8.31], [6.785, 5.928, 12.324], [2.249, 4.91, 6.164], [8.604, 1.15, 8.396], [9.87, 1.815, 5.939], [2.758, 3.386, 10.43], [10.327, 8.643, 10.532], [8.225, 9.528, 11.674], [9.361, 3.34, 5.602], [0.924, 1.578, 5.474], [7.606, 2.42, 8.212], [9.434, 7.773, 8.119], [8.337, 8.736, 5.801], [9.938, 7.37, 9.604], [4.711, 6.505, 7.45], [4.814, 2.106, 11.627], [7.852, 10.403, 7.716], [6.09, 0.093, 10.434], [9.651, 4.77, 6.345], [9.295, 4.494, 7.918], [0.665, 6.436, 9.218], [6.132, 10.405, 5.758], [3.072, 6.178, 5.515], [9.04, 6.356, 10.504], [4.128, 8.732, 5.985], [7.008, 7.414, 7.535], [8.808, 6.131, 6.011], [6.715, 4.896, 8.3], [2.352, 7.602, 7.581], [9.832, 2.01, 14.186], [8.712, 0.802, 5.36], [1.973, 7.696, 12.282], [2.51, 1.845, 7.671], [8.763, 0.831, 9.947], [3.412, 0.577, 10.126], [9.096, 4.725, 12.668], [9.011, 1.343, 24.305], [9.365, 6.716, 20.151], [9.258, 9.926, 20.147], [4.908, 8.412, 20.745], [4.557, 2.82, 18.663], [8.981, 3.094, 22.351], [4.635, 3.4, 14.376], [3.19, 7.578, 16.024], [1.326, 8.329, 24.379], [7.936, 8.149, 20.176], [1.643, 3.554, 19.699], [10.419, 8.373, 20.762], [5.135, 4.831, 22.835], [9.014, 8.335, 24.315], [8.978, 10.082, 22.359], [6.675, 8.565, 17.24], [6.255, 3.084, 22.539], [3.765, 1.335, 24.317], [8.984, 6.593, 22.35], [4.953, -0.192, 18.713], [1.011, 6.587, 22.55], [3.403, 2.844, 20.292], [4.784, 9.75, 15.311], [10.062, 4.899, 20.752], [3.766, 8.326, 24.305], [7.725, 6.584, 23.931], [6.673, 2.156, 17.356], [10.391, 4.839, 22.836], [2.818, 5.836, 18.508], [6.535, 7.737, 14.486], [7.719, 3.089, 23.931], [3.732, 6.564, 22.357], [3.881, 6.636, 20.088], [3.582, 10.071, 20.178], [10.391, 8.334, 22.848], [3.725, 10.088, 22.36], [3.726, 3.075, 22.351], [3.764, 4.822, 24.311], [10.391, 1.336, 22.843], [1.324, 1.337, 24.374], [1.321, 4.837, 24.369], [7.722, 10.086, 23.939], [9.477, 5.771, 17.074], [5.348, 6.902, 18.813], [1.003, 3.086, 22.553], [2.476, 10.082, 23.949], [6.575, 8.332, 24.363], [1.004, 10.084, 22.565], [6.262, 1.591, 19.204], [1.617, 4.292, 17.866], [6.57, 4.835, 24.36], [0.846, 8.92, 16.439], [9.011, 4.843, 24.302], [6.334, 8.732, 19.136], [5.329, 7.85, 16.016], [8.359, 4.763, 15.762], [2.439, 1.085, 20.044], [2.474, 6.578, 23.942], [1.844, 7.537, 17.564], [10.685, 6.733, 18.593], [5.134, 1.336, 22.841], [7.404, 0.03, 19.629], [6.572, 1.342, 24.364], [9.616, 9.539, 18.238], [7.686, 2.971, 19.682], [5.142, 8.33, 22.838], [9.612, 3.141, 19.975], [6.25, 10.085, 22.555], [2.701, 3.424, 16.544], [2.475, 3.082, 23.94], [6.257, 6.581, 22.54], [4.93, 1.347, 20.791], [2.717, 8.403, 19.23], [3.194, 5.121, 14.821], [8.717, 2.16, 16.11], [5.204, 5.808, 16.059], [1.009, 5.72, 16.45], [10.07, 3.665, 17.927], [6.866, 1.751, 14.867], [6.72, 3.392, 13.105], [4.452, 10.116, 12.506], [8.374, 6.518, 13.952], [4.57, 4.807, 20.593], [9.155, 7.589, 16.241], [10.055, 1.282, 20.58], [1.812, 0.926, 14.376], [6.119, 4.74, 17.972], [7.115, 10.046, 14.06], [8.97, 10.277, 15.82], [4.525, 1.675, 16.015], [8.244, 5.805, 18.659], [2.607, 9.255, 14.028]]}, "notes_on_the_results": {"known_limit": "Where our DFT code holds a lanthanide's 4f shell in the core, it uses pslibrary's PAW files with an added f projector. That projector was set by agreement with VASP, so a repeat in VASP isn't wholly independent. "}, "run_times": ["melt and quench of 2 cells with the learned potential PET-MAD, 64 runs (164 atoms): 2,032 to 6,404 s each on 4 vCPUs (AMD EPYC, Intel Xeon).", "r²SCAN relaxation in our DFT code, 127 runs (164 atoms): 385 to 2,608 s each on 16 vCPUs (AMD EPYC, Intel Xeon).", "HSE06 single point in our DFT code, 4 runs (164 atoms): 927 to 1,540 s each on 16 vCPUs (AMD EPYC)."]}